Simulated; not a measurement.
{"formula": "C17H12ClNO2", "space_group": "P-1", "property": "electric field gradients and quadrupole couplings", "method": {"name": "r²SCAN+rVV10", "program": "dft", "known_error": "In our tests on 74 crystals, 83 quadrupole couplings of various elements lay typically 10% from the measured ones, and within 25% four times in five, though small ones can be far off."}, "notes": ["The gradients are for atoms at rest. Vzz is the tensor's principal value of largest size. A coupling is the size of eQVzz/h, for the isotope's tabulated quadrupole moment Q (Stone, IAEA, INDC(NDS)-0833, 2021). A site's number counts its element's sites in the structure's order.", "Our tests had no ²H, and no ¹⁴N in a molecule. Where water or a CH₃, NH₃ or NH₄ group turns, a measured coupling is an average, and can be far smaller."], "caution": "Some of these results are doubtful; see the notes after them.", "structure": {"cell": {"a": 7.068, "b": 7.851, "c": 13.571, "alpha": 88.35, "beta": 74.29, "gamma": 62.05}, "sites": [["C", "2i", 0.0074, 0.3325, 0.2521], ["C", "2i", 0.0464, 0.6674, 0.2274], ["C", "2i", 0.0494, 0.3646, 0.6754], ["C", "2i", 0.0693, 0.5324, 0.6643], ["C", "2i", 0.1041, 0.3643, 0.1539], ["C", "2i", 0.1241, 0.535, 0.1407], ["C", "2i", 0.2758, 0.2114, 0.9747], ["C", "2i", 0.2987, 0.8988, 0.9303], ["C", "2i", 0.3381, 0.7623, 0.8494], ["C", "2i", 0.3345, 0.9427, 0.4141], ["C", "2i", 0.3425, 0.0569, 0.9016], ["C", "2i", 0.3641, 0.8081, 0.3382], ["C", "2i", 0.4067, 0.077, 0.3855], ["C", "2i", 0.425, 0.7759, 0.7487], ["C", "2i", 0.4524, 0.0611, 0.7955], ["C", "2i", 0.4681, 0.8059, 0.2358], ["C", "2i", 0.4891, 0.9209, 0.7185], ["H", "2i", -0.0046, 0.2001, 0.2621], ["H", "2i", 0.0604, 0.7989, 0.2168], ["H", "2i", 0.1104, 0.2595, 0.6093], ["H", "2i", 0.1648, 0.0965, 0.092], ["H", "2i", 0.2151, 0.6961, 0.0444], ["H", "2i", 0.2526, 0.9419, 0.4941], ["H", "2i", 0.297, 0.3352, 0.9517], ["H", "2i", 0.2967, 0.6472, 0.8709], ["H", "2i", 0.3027, 0.7048, 0.3592], ["H", "2i", 0.3812, 0.1861, 0.4422], ["H", "2i", 0.452, 0.6711, 0.6888], ["H", "2i", 0.4824, 0.7021, 0.1795], ["O", "2i", 0.2175, 0.564, 0.0468], ["O", "2i", 0.2253, 0.8805, 0.0256], ["N", "2i", 0.1798, 0.219, 0.074], ["Cl", "2i", 0.1965, 0.573, 0.544]], "relaxed_in": "r²SCAN+rVV10", "starting_structure": "a measured one from the Crystallography Open Database"}, "values": {"sites": {"C1": {"Vzz_1e21_V_per_m2": 1.9, "asymmetry": 0.17}, "C2": {"Vzz_1e21_V_per_m2": 1.87, "asymmetry": 0.24}, "C3": {"Vzz_1e21_V_per_m2": 2.45, "asymmetry": 0.19}, "C4": {"Vzz_1e21_V_per_m2": 3.3, "asymmetry": 0.9}, "C5": {"Vzz_1e21_V_per_m2": -2.29, "asymmetry": 0.61}, "C6": {"Vzz_1e21_V_per_m2": -2.8, "asymmetry": 0.03}, "C7": {"Vzz_1e21_V_per_m2": 3.77, "asymmetry": 0.96}, "C8": {"Vzz_1e21_V_per_m2": 3.39, "asymmetry": 0.77}, "C9": {"Vzz_1e21_V_per_m2": 2.25, "asymmetry": 0.43}, "C10": {"Vzz_1e21_V_per_m2": 2.67, "asymmetry": 0.2}, "C11": {"Vzz_1e21_V_per_m2": 0.7, "asymmetry": 0.53}, "C12": {"Vzz_1e21_V_per_m2": 3.14, "asymmetry": 0.14}, "C13": {"Vzz_1e21_V_per_m2": 3.06, "asymmetry": 0.23}, "C14": {"Vzz_1e21_V_per_m2": 3.58, "asymmetry": 0.26}, "C15": {"Vzz_1e21_V_per_m2": 2.8, "asymmetry": 0.25}, "C16": {"Vzz_1e21_V_per_m2": 2.41, "asymmetry": 0.27}, "C17": {"Vzz_1e21_V_per_m2": 2.36, "asymmetry": 0.15}, "H1": {"Vzz_1e21_V_per_m2": 2.87, "asymmetry": 0.1, "isotope": "2H", "quadrupole_coupling_size_MHz": 0.198, "highest_NQR_line_MHz": 0.153}, "H2": {"Vzz_1e21_V_per_m2": 2.87, "asymmetry": 0.08, "isotope": "2H", "quadrupole_coupling_size_MHz": 0.198, "highest_NQR_line_MHz": 0.153}, "H3": {"Vzz_1e21_V_per_m2": 2.92, "asymmetry": 0.07, "isotope": "2H", "quadrupole_coupling_size_MHz": 0.202, "highest_NQR_line_MHz": 0.155}, "H4": {"Vzz_1e21_V_per_m2": 2.74, "asymmetry": 0.16, "isotope": "2H", "quadrupole_coupling_size_MHz": 0.189, "highest_NQR_line_MHz": 0.15}, "H5": {"Vzz_1e21_V_per_m2": 1.82, "asymmetry": 0.25, "isotope": "2H", "quadrupole_coupling_size_MHz": 0.126, "highest_NQR_line_MHz": 0.102}, "H6": {"Vzz_1e21_V_per_m2": 2.9, "asymmetry": 0.07, "isotope": "2H", "quadrupole_coupling_size_MHz": 0.2, "highest_NQR_line_MHz": 0.153}, "H7": {"Vzz_1e21_V_per_m2": 2.79, "asymmetry": 0.07, "isotope": "2H", "quadrupole_coupling_size_MHz": 0.193, "highest_NQR_line_MHz": 0.148}, "H8": {"Vzz_1e21_V_per_m2": 2.88, "asymmetry": 0.07, "isotope": "2H", "quadrupole_coupling_size_MHz": 0.199, "highest_NQR_line_MHz": 0.153}, "H9": {"Vzz_1e21_V_per_m2": 2.89, "asymmetry": 0.06, "isotope": "2H", "quadrupole_coupling_size_MHz": 0.2, "highest_NQR_line_MHz": 0.153}, "H10": {"Vzz_1e21_V_per_m2": 2.83, "asymmetry": 0.07, "isotope": "2H", "quadrupole_coupling_size_MHz": 0.196, "highest_NQR_line_MHz": 0.15}, "H11": {"Vzz_1e21_V_per_m2": 2.81, "asymmetry": 0.05, "isotope": "2H", "quadrupole_coupling_size_MHz": 0.194, "highest_NQR_line_MHz": 0.148}, "H12": {"Vzz_1e21_V_per_m2": 2.9, "asymmetry": 0.08, "isotope": "2H", "quadrupole_coupling_size_MHz": 0.2, "highest_NQR_line_MHz": 0.154}, "O1": {"Vzz_1e21_V_per_m2": 14.5, "asymmetry": 0.34, "isotope": "17O", "quadrupole_coupling_size_MHz": 9.0, "highest_NQR_line_MHz": 2.64}, "O2": {"Vzz_1e21_V_per_m2": -11.6, "asymmetry": 0.96, "isotope": "17O", "quadrupole_coupling_size_MHz": 7.2, "highest_NQR_line_MHz": 1.92}, "N": {"Vzz_1e21_V_per_m2": 3.84, "asymmetry": 0.93, "isotope": "14N", "quadrupole_coupling_size_MHz": 1.9, "highest_NQR_line_MHz": 1.86}, "Cl": {"Vzz_1e21_V_per_m2": 35.0, "asymmetry": 0.07, "Vzz_axis": "towards a neighbouring C", "isotope": "35Cl", "quadrupole_coupling_size_MHz": 69.1, "highest_NQR_line_MHz": 34.6}}}, "ground_state": {"method": "r²SCAN+rVV10", "program": "dft", "energy_above_hull_meV_per_atom": 235, "magnetic_order": "none"}, "notes_on_the_results": {"notes": ["By Löwdin's projections, Cl's p orbital along the axis of Vzz holds 1.28 electrons, and the two across it 1.94 each on average. These counts move charge from anions to cations, so they compare only between sites with like neighbours, and to about 0.03 electron. In our tests such counts followed large changes of a gradient, but not always those of about 10%.", "Where the asymmetry is near 1, Vzz's sign and axis say little.", "The remaining notes are on the crystal's structure and ground state.", "Its volume ends 5% smaller than in the measured structure from which it began. The calculation leaves out thermal and zero-point expansion.", "In our tests on crystals of molecules, so narrow a gap in r²SCAN+rVV10 was typically 25 to 40% narrower than HSE06's, which may itself be too narrow."]}, "run_times": {"this_property": ["r²SCAN+rVV10 single point with electric field gradients (66 atoms, 80 k-points): 24 s on 16 vCPUs (AMD EPYC).", "r²SCAN+rVV10 single point (66 atoms, 80 k-points): 78 s on 16 vCPUs (Intel Xeon).", "Together these used 27 vCPU-minutes."]}}